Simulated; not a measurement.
{"formula": "CsY10C4I18", "space_group": "P-1", "property": "orbital make-up of the electronic states", "method": {"name": "r²SCAN+rVV10, with Löwdin's projections of the states", "program": "our DFT code", "known_error": "In our tests on 61 crystals, our DFT code and VASP agreed within 0.05 eV on a centre and 1 point on a share nine times in ten, but another choice of orbitals often changes a share by 10 to 60% of itself, and typically moves a centre by 0.1 eV, or by 0.3 for an early metal's d and 0.7 for a metal's p."}, "notes": ["Our DFT code projects the states on free atoms' orbitals, made orthogonal by Löwdin's method, and our own script averages over energy, so counts and shares are approximate.", "A shell's centre is the mean energy of the middle 80% of its filled states, over all its element's atoms, and its marks are the means around their 10% and 90% points. Its count includes its share of the bonds, so a formally empty shell has one too.", "Energies are from the valence-band top, and states are counted down to −17 eV. A shell may have gaps between its marks, so its centre is a mean and needn't be a level. Weight in a distant band can pull a mark far out, and the centre too.", "The shares of the highest filled and the lowest empty state are means over any states that are degenerate with them. Those within 0.3 eV can differ, since a flatter band nearby can outweigh that state.", "The rest of the states lies in shells that aren't named, such as most elements' outer s, or in no orbital, as between the atoms. Most metals' empty p shells aren't projected on, so their neighbours' counts and shares take in part of that weight.", "The empty d shell of Cs isn't projected on, so the other atoms' shares take in part of that weight.", "The d shell of Y is wide enough to take in part of the neighbours' states, so its weight in the filled states can be too high.", "These states are calculated without spin–orbit coupling, which would split Cs 5p and I 5p.", "The remaining notes are on the crystal's structure and ground state.", "r²SCAN+rVV10 can choose the wrong magnetic order, or give one to a crystal that really has none."], "caution": "The crystal's structure or ground state is in some doubt; see the notes after the results.", "values": {"filled_shells": {"Cs 5p": {"electrons_per_atom": 6.0, "centre_eV": -9.72, "lower_mark_eV": -9.8, "upper_mark_eV": -9.7}, "Y 4d": {"electrons_per_atom": 2.0, "centre_eV": null, "lower_mark_eV": null, "upper_mark_eV": -0.6}, "C 2p": {"electrons_per_atom": 3.2, "centre_eV": null, "lower_mark_eV": null, "upper_mark_eV": -0.8}, "I 5p": {"electrons_per_atom": 5.3, "centre_eV": -3.64, "lower_mark_eV": -4.9, "upper_mark_eV": -2.5}}, "shares_within_0.3_eV_of_the_valence_band_top_percent": {"Y 4d": 94, "I 5p": 3, "the rest": 4}, "shares_within_0.3_eV_of_the_conduction_band_bottom_percent": {"Y 4d": 93, "I 5p": 3, "the rest": 4}, "shares_of_the_highest_filled_state_percent": {"Y 4d": 93, "I 5p": 3, "the rest": 4}, "shares_of_the_lowest_empty_state_percent": {"Y 4d": 92, "I 5p": 3, "the rest": 4}}, "structure": {"cell": {"a": 11.118, "b": 11.19, "c": 11.316, "alpha": 67.02, "beta": 87.28, "gamma": 60.87}, "sites": [["Cs", "1a", 0, 0, 0], ["Y", "2i", 0.1729, 0.2772, 0.2084], ["Y", "2i", 0.2214, 0.3546, 0.4864], ["Y", "2i", 0.3921, 0.944, 0.4989], ["Y", "2i", 0.4081, 0.3949, 0.207], ["Y", "2i", 0.4627, 0.9647, 0.8246], ["C", "2i", 0.3468, 0.2217, 0.3785], ["C", "2i", 0.4236, 0.1447, 0.3017], ["I", "2i", 0.0576, 0.5269, 0.6701], ["I", "2i", 0.108, 0.0384, 0.3401], ["I", "2i", 0.1403, 0.5711, 0.9956], ["I", "2i", 0.1756, 0.0961, 0.6709], ["I", "2i", 0.2371, 0.6289, 0.3174], ["I", "2i", 0.2733, 0.1448, 0.9967], ["I", "2i", 0.3302, 0.6859, 0.6538], ["I", "2i", 0.4303, 0.7009, 0.0053], ["I", "2i", 0.4783, 0.2481, 0.6717]], "relaxed_in": "r²SCAN+rVV10", "starting_structure": "a measured one from the Crystallography Open Database"}, "ground_state": {"method": "r²SCAN+rVV10", "program": "our DFT code", "energy_above_hull_meV_per_atom": 0, "magnetic_order": "antiferromagnetic"}, "notes_on_the_results": {"notes": ["Part of Y 4d lies far down, among the s bands, which pull its lower mark down to −10.4 eV, and can pull its centre too, which comes out at −3.51 eV, so neither is given as a value.", "Part of C 2p lies far down, among the s bands, which pull its lower mark down to −8.5 eV, and can pull its centre too, which comes out at −3.92 eV, so neither is given as a value.", "The highest energy at which Cs 5p holds most of the states is −9.67 eV, and the next band begins 2.25 eV above that.", "The remaining notes are on the crystal's structure and ground state.", "Each spin is spread over several atoms or lies between them. The spin density's absolute value adds up to 1.23 μB per formula unit, and the moments within atomic spheres, without their signs, to 0.43. The state that counts as parallel spins has a net moment of 1.00 μB per formula unit.", "The ground state's band edges weren't searched for again with spin–orbit coupling, so its gap with that may be too wide.", "In r²SCAN+rVV10, a gap as narrow as this crystal's is often half the real one, or less."]}, "run_times": {"this_property": ["Our DFT code, r²SCAN+rVV10 single point with density of states (66 atoms, 3×3×3 k-mesh, 108-point k-mesh for the density of states, spin-polarised): 21 min on 32 vCPUs (Intel Xeon)."]}}